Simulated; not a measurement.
{"series": "Fe on Hf's site in monoclinic HfO2, at each charge, as a scatterer of heat", "what_changes": "the charge", "about": "These values are gathered from the members' own records, and the series may have further members that aren't given here. A pair of members is compared in the methods that have both. The methods disagree on it if two put it in opposite orders, each by more than any stated margin, and it's otherwise too close to tell if one is within that margin. Signs are counted likewise. A percentage is null where the mean size is within the margin. Agreement between methods doesn't show that they're right.", "quantities": [{"quantity": "the thermal resistivity that 1e20 defects per cm³ add at 300 K, in m K/kW", "methods_and_checks": ["Each value is from VASP's force constants in that method, our T-matrix for one defect, and phono3py's Boltzmann equation, with our own sum over the three lowest branches. HSE06 and PBEsol take part of their force constants from r²SCAN, so the three aren't independent. Scattering by free carriers is left out, and for dopants that give them the measured added resistivity is typically four times r²SCAN's. For other impurities r²SCAN's is typically off by a factor of 1.6, either way. Both missed our pass mark of 1.5. Defects nearly always lower the conductivity, so the tally of signs says little here."], "members": [{"member": "a charge of −1", "r²SCAN": 9.68, "HSE06": 10.7, "PBEsol": 9.36}, {"member": "a charge of −2", "r²SCAN": 12.4}]}, {"quantity": "the fall in the conductivity, as a mean over directions, at 300 K with 1e20 defects per cm³, in per cent", "methods_and_checks": ["Each value is from VASP's force constants in that method, our T-matrix for one defect, and phono3py's Boltzmann equation, with our own sum over the three lowest branches. HSE06 and PBEsol take part of their force constants from r²SCAN, so the three aren't independent. Scattering by free carriers is left out, and for dopants that give them the measured added resistivity is typically four times r²SCAN's. For other impurities r²SCAN's is typically off by a factor of 1.6, either way. Both missed our pass mark of 1.5. Defects nearly always lower the conductivity, so the tally of signs says little here."], "members": [{"member": "a charge of −1", "r²SCAN": 11.2, "HSE06": 12.3, "PBEsol": 11.0}, {"member": "a charge of −2", "r²SCAN": 14.0}]}, {"quantity": "the guest's mean stiffness against being moved alone, as a change in per cent from that of the atom that it replaces", "methods_and_checks": ["Each value is from VASP's force constants in that method, our T-matrix for one defect, and phono3py's Boltzmann equation, with our own sum over the three lowest branches. HSE06 and PBEsol take part of their force constants from r²SCAN, so the three aren't independent. Scattering by free carriers is left out, and for dopants that give them the measured added resistivity is typically four times r²SCAN's. For other impurities r²SCAN's is typically off by a factor of 1.6, either way. Both missed our pass mark of 1.5."], "members": [{"member": "a charge of −1", "r²SCAN": -51.0, "HSE06": -50.0, "PBEsol": -54.0}, {"member": "a charge of −2", "r²SCAN": -65.0}]}]}